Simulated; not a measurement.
{"formula": "FeAl6Si2", "space_group": "P-62m", "property": "relaxed structure and formation energy", "method": {"name": "r²SCAN", "program": "dft", "known_error": "On magnetic metals in our tests, it missed measured formation enthalpies by 0.08 eV per atom and volumes by 2% on average. Its competing phases and elements may have used one too. Put on one zero, their energies agreed within 0.13 meV per atom in nine of ten, but about one magnetic run in fifty ended in another state."}, "notes": ["A learned potential took the relaxation's first steps, and DFT finished it. No distortion of lower symmetry was looked for, except any that an order of spins or orbitals brings, so the crystal may be unstable against one.", "The hull is built from a list of measured and predicted phases of these elements, in the same method. Most of those were relaxed by a learned potential and then loosely by DFT, which in a few left the potential's cell as it was.", "In our tests the cohesive energies of 22 transition metals missed by 0.4 eV per atom on average, and a compound carries its elements' errors in proportion.", "The states at the Fermi level are averaged over about 0.1 eV.", "A label such as Al1 counts that element's sites, in the structure's order.", "The formation energy is relative to ferromagnetic bcc Fe, fcc Al and diamond Si.", "Our list of phases has no other structure of this formula, so none was compared.", "r²SCAN puts the magnetic metals Cr, Fe and Co too low in energy beside many of their compounds, so one that has been made can seem unstable, most of all where that element is among its competing phases. In our tests, the formation energies of CoSb, Co₂P, Zr₂Co, HfCo₂, FeGe, FeSi and Cr₃Si lay about 0.1 to 0.2 eV per atom above measured ones, but those of Pt's alloys with Cr or Fe (CrPt₃, FePt, FePt₃ and Fe₃Pt) lay about as far below.", "r²SCAN can give a metal moments that are too large, or that the real one lacks, and can choose the wrong order."], "values": {"formation_energy_eV_per_atom": -0.016, "energy_above_hull_meV_per_atom": 94, "cohesive_energy_eV_per_atom": 3.97, "band_gap_eV": 0.0, "states_at_fermi_level_per_eV_per_atom": 0.19, "unenhanced_sommerfeld_coefficient_mJ_per_K2_per_mol_of_atoms": 0.46, "density_g_per_cm3": 3.33, "volume_Å3_per_atom": 15.17, "magnetic_order": "antiferromagnetic", "kind_of_order_is_decided_in_this_method": true, "net_moment_μB_per_formula_unit": 0.0, "dimensions_of_bonding": 3, "is_polar": false, "nearest_neighbours_Å": {"Fe–Al": 2.45, "Al–Si": 2.53}, "neighbours": {"Fe": "9 Al (6 at 2.45 and 3 at 2.49 Å) [tricapped trigonal prism]", "Al1": "1 Fe at 2.49 Å, 4 Si at 2.75 Å and 6 Al (4 at 2.83 and 2 at 3.06 Å)", "Al2": "2 Fe at 2.45 Å, 2 Si at 2.53 Å and 8 Al (4 at 2.83, 2 at 2.91 and 2 at 3.06 Å)", "Si": "9 Al (3 at 2.53 and 6 at 2.75 Å)"}, "shortest_distances_of_other_pairs_Å": {"Fe–Fe": 3.56, "Si–Si": 3.56}, "lowest_mixture_of_other_formulas": [{"formula": "Fe3Al9Si", "space_group": "P6_3/mmc", "share_of_atoms": 0.481, "formation_energy_eV_per_atom": -0.227, "structure_is_by_analogy": true}, {"formula": "Al", "share_of_atoms": 0.333}, {"formula": "Si", "share_of_atoms": 0.185}], "energy_above_that_mixture_meV_per_atom": 94}, "structure": {"cell": {"a": 6.655, "c": 3.558}, "sites": [["Fe", "1a", 0, 0, 0], ["Al", "3f", 0.3741, 0, 0], ["Al", "3g", 0.7475, 0, 0.5], ["Si", "2d", "1/3", "2/3", 0.5]], "relaxed_in": "r²SCAN", "before_relaxation": {"source": "a calculated one from the Alexandria database", "space_group": "P-62m", "cell": {"a": 6.699, "c": 3.575}, "sites": [["Fe", "1a", 0, 0, 0], ["Al", "3f", 0.3729, 0, 0], ["Al", "3g", 0.7509, 0, 0.5], ["Si", "2d", "1/3", "2/3", 0.5]]}}, "run_times": {"relaxation_and_ground_state": ["The learned potential PET-OMat, first guess at the structure, which DFT may not use (9 atoms): 13 s on 4 vCPUs (Intel Xeon).", "r²SCAN single point, 11 runs: from 6 s (9 atoms, 270 k-points, light settings) to 28 s (9 atoms, 896 k-points, spin-polarised) on 4 vCPUs (AMD EPYC), summing to 2.6 min.", "r²SCAN single point, 7 runs (spin-polarised): from 10 s (18 atoms, 180 k-points, light settings) to 41 s (36 atoms, 144 k-points, light settings) on 16 vCPUs (AMD EPYC), summing to 2.4 min.", "r²SCAN relaxation, 4 runs (spin-polarised): from 12 s (9 atoms, 360 k-points, 6 steps) to 45 s (18 atoms, 448 k-points, 5 steps) on 16 vCPUs (AMD EPYC), summing to 87 s.", "r²SCAN single point with band energies (18 atoms, 448 k-points, bands at 167 k-points, spin-polarised): 57 s on 16 vCPUs (AMD EPYC).", "Together these used 88 vCPU-minutes."]}}